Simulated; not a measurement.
{"material": "amorphous SiO₂/largely crystalline HfO₂ with an oxide layer of 75% B and 25% Ba", "family": "dipole layers between amorphous silica and largely crystalline hafnia", "design": {"dopant": "B", "codopant": "Ba", "share": 25}, "added_cations_1e14_per_cm2": {"B": 5.44, "Ba": 1.81}, "method": "Learned potentials made this structure. NEP89 quenched the two films, and PET-MAD relaxed them, and then, with every mass set to 25 u, melted the middle of the stack at 5000 K, held it at 3200 K for 4.5 ps, cooled it to 1400 K in 9 ps and then to 100 K, and relaxed it. r²SCAN at 500 eV (PAW, Γ point, dipole correction) then relaxed it for up to 12 steps, towards 0.12 eV/Å. Atoms tagged 0 stayed where the potentials put them, and those tagged 2 moved as one body. The undoped stacks' and crystalline oxides' values were calculated beforehand in the DFT code, with the same PAW files. A threshold shift is the vacuum step of a blank, which is the same stack with a layer of HfO₂, less this stack's.", "check_against_measurements": "This method missed its check: for six elements, differences between mean shifts were 0.32 V off, where 0.25 was allowed and predicting no change gives 0.44. That supports a large change's direction, and not its size. The other quantities are unchecked. No measured shift was compared for B. No measured shift was compared for Ba.", "limits": "There is no silicon channel, gate metal or fixed charge, and the layer was put at the interface by hand. The potentials have no explicit long-range electrostatics. PET-MAD's energies favour large dipoles more than r²SCAN's do, so it probably exaggerates differences between layers. The slab's free faces can set its gap. The melt's height is fixed by an assumed volume for each oxide, which the added thickness mostly repeats.", "note": "This is one small glass. Its step scatters from glass to glass by 0.6 to 1.2 V, depending on the layer, so only the mean of many is a prediction. A state's shares are as the DFT code divides it among the atoms, and another division would give other shares.", "zero_of_the_shifts": "The blank only adds HfO₂ to HfO₂, which should shift nothing, yet its vacuum step lies 0.26 ± 0.05 V from that of the stack with no layer, for an unknown cause. So the zero of these shifts is unsure by about that much, and those from the blank were mostly more negative than the measured ones.", "threshold_shift_of_all_cells_V": {"mean": -0.662, "standard_error": 0.083, "cells": 128, "mean_from_the_stack_with_no_layer": -0.397}, "r2SCAN": {"vacuum_step_hafnia_less_silica_eV": -0.778, "slab_gap_eV": 4.276, "highest_filled_state_shares": {"O": 0.95, "Si": 0.0, "Hf": 0.05, "B": 0.0, "Ba": 0.0}, "lowest_empty_state_shares": {"O": 0.38, "Si": 0.0, "Hf": 0.62, "B": 0.0, "Ba": 0.0}, "threshold_shift_V": -0.19, "largest_force_left_eV_per_angstrom": 0.094, "dopants": {"B": {"effective_coordination_number": 2.96, "oxygen_bond_angstrom": 1.377, "share_of_its_oxygens_on_Si": 0.33, "share_of_its_oxygens_on_Hf": 0.61}, "Ba": {"effective_coordination_number": 4.19, "oxygen_bond_angstrom": 2.671, "share_of_its_oxygens_on_Si": 0.0, "share_of_its_oxygens_on_Hf": 0.88}}, "Si_O_Si_bridges": 44, "oxygens_on_one_Si": 8, "O_O_bonds": 0}, "structure_from_the_learned_potentials": {"cell_angstrom": [10.5, 10.5, 29.0], "elements": "O O O Si O O Si O O Si Si Si O O Si Si O Si O Si O Si Si Si O O Si O Si O O O Si Si O O Si O O Si O O Si O O O O O O O O O O Si O Si Si O O Si O O O O O O O O Si O O O O Hf Hf O O O O O O O O Hf Hf O O Hf O O O Hf O O O O Hf Hf O O O O Hf O Hf O O O Hf O Hf Hf O O O O O Hf Hf Hf O O O Hf Hf O O Hf O Hf O O O Hf O Hf O O O O Hf O Hf O O O O O O B O B Ba O O O O B B O B Ba B", "tags": "0110111100111100010000100000110111010111101111010000110011100111100010102121122122212112121111111122221112222122121112211221221112222211211222111111111111111111111", "positions_angstrom": [[9.99, 1.163, 5.388], [6.861, 1.269, 10.864], [1.52, 7.698, 12.881], [6.334, 0.602, 7.178], [0.047, 8.733, 9.269], [6.96, 5.871, 13.109], [6.718, 7.198, 14.02], [1.4, 9.581, 11.231], [8.33, 4.993, 7.88], [7.31, 4.896, 9.144], [10.431, 1.905, 9.329], [4.031, 8.779, 9.652], [8.142, 9.528, 10.923], [0.021, 3.126, 10.408], [10.016, 8.405, 7.769], [2.273, 7.023, 6.998], [2.165, 5.665, 6.1], [7.758, 5.196, 11.91], [5.89, 4.426, 8.464], [10.462, 2.546, 6.177], [2.137, 4.033, 8.169], [7.879, 7.685, 5.954], [3.904, 3.196, 11.44], [8.198, 4.75, 6.264], [9.816, 9.944, 7.268], [5.176, 10.099, 6.626], [4.969, 8.501, 6.848], [7.59, 0.715, 6.159], [6.908, 2.851, 10.979], [7.151, 5.806, 10.466], [8.616, 7.689, 7.392], [5.421, 3.433, 10.979], [0.172, 4.56, 11.191], [8.333, 9.382, 12.543], [2.608, 6.528, 8.523], [7.78, 3.444, 9.753], [9.007, 10.452, 5.943], [3.675, 1.57, 11.385], [3.106, 4.266, 10.494], [7.764, 0.279, 9.95], [2.188, 3.663, 14.857], [3.49, 7.952, 6.403], [2.474, 8.644, 11.957], [9.339, 5.391, 11.669], [9.116, 1.057, 9.652], [5.182, 7.514, 14.391], [8.546, 9.016, 5.191], [7.676, 7.059, 15.296], [6.987, 0.029, 8.543], [0.841, 7.789, 7.047], [8.214, 6.169, 5.421], [1.482, 3.083, 5.816], [3.402, 7.823, 10.871], [4.445, 0.213, 11.91], [6.249, 7.796, 6.11], [5.566, 3.624, 7.065], [2.273, 5.126, 9.356], [7.182, 8.392, 13.044], [1.144, 0.858, 9.47], [2.477, 4.132, 6.584], [10.492, 2.224, 7.76], [7.602, 3.579, 12.261], [4.843, 9.907, 10.525], [2.688, 9.381, 8.931], [3.737, 3.5, 13.011], [5.664, 2.043, 7.378], [4.088, 3.887, 6.437], [4.992, 8.235, 8.437], [1.268, 9.77, 9.648], [6.736, 4.058, 6.017], [0.894, 5.525, 10.102], [9.41, 3.754, 5.834], [3.637, 0.405, 21.795], [1.399, 0.537, 19.708], [2.225, 5.662, 22.28], [5.238, 3.528, 18.518], [1.616, 5.825, 16.377], [8.846, 2.164, 23.76], [8.848, 9.159, 23.761], [2.39, 9.241, 20.195], [1.11, 0.413, 21.995], [6.361, 3.914, 21.995], [0.788, 9.163, 23.807], [6.32, 5.36, 18.385], [10.142, 0.412, 23.387], [9.832, 4.838, 15.119], [0.23, 7.346, 14.703], [2.226, 9.162, 22.28], [8.011, 0.294, 13.311], [8.847, 5.664, 23.762], [5.229, 8.782, 19.208], [1.076, 5.561, 18.475], [10.164, 4.172, 18.066], [6.647, 1.138, 15.049], [7.622, 5.232, 20.058], [9.471, 0.652, 17.49], [3.549, 4.88, 16.353], [9.11, 3.828, 19.754], [8.889, 7.407, 21.803], [3.596, 9.16, 23.753], [8.89, 0.408, 21.804], [0.787, 2.163, 23.808], [1.421, 7.972, 16.455], [2.615, 4.174, 18.024], [8.806, 6.013, 16.494], [6.362, 0.415, 21.995], [3.636, 3.909, 21.797], [1.108, 3.912, 21.992], [4.889, 7.412, 23.382], [10.269, 7.082, 17.644], [7.477, 9.163, 22.288], [2.224, 2.163, 22.28], [10.061, 9.389, 19.556], [6.035, 2.162, 23.808], [7.654, 4.49, 17.061], [10.178, 5.852, 19.973], [7.796, 2.265, 20.052], [4.889, 0.411, 23.38], [10.142, 3.912, 23.386], [8.696, 0.474, 19.453], [2.366, 7.444, 18.183], [1.111, 7.412, 21.994], [6.362, 7.414, 21.997], [3.716, 3.99, 19.706], [4.889, 3.912, 23.381], [6.036, 5.662, 23.809], [7.511, 9.063, 20.099], [1.088, 5.311, 14.351], [2.357, 5.625, 20.15], [7.476, 2.163, 22.287], [3.594, 2.16, 23.75], [3.596, 5.664, 23.752], [0.789, 5.661, 23.807], [10.141, 7.411, 23.386], [2.558, 2.162, 20.103], [9.136, 7.526, 19.543], [3.638, 7.408, 21.796], [10.287, 1.766, 19.843], [3.33, 6.02, 14.549], [8.886, 3.911, 21.804], [7.476, 5.663, 22.289], [6.036, 9.164, 23.808], [3.673, 7.6, 19.693], [4.995, 5.976, 16.98], [9.812, 8.786, 12.95], [5.599, 0.524, 12.995], [6.766, 0.036, 18.509], [4.81, 5.849, 19.724], [7.771, 6.958, 18.147], [0.292, 8.019, 13.501], [0.99, 4.464, 12.561], [0.197, 0.096, 17.153], [5.007, 1.231, 16.962], [0.322, 9.622, 16.218], [1.393, 0.507, 17.75], [3.136, 8.208, 15.445], [4.397, 3.306, 15.323], [6.42, 9.435, 19.234], [6.716, 0.646, 13.814], [3.449, 9.69, 12.731], [3.896, 7.266, 14.798], [8.832, 2.454, 15.585], [3.448, 3.407, 14.323]]}, "structure_after_r2SCAN": {"cell_angstrom": [10.5, 10.5, 29.0], "elements": "O O O Si O O Si O O Si Si Si O O Si Si O Si O Si O Si Si Si O O Si O Si O O O Si Si O O Si O O Si O O Si O O O O O O O O O O Si O Si Si O O Si O O O O O O O O Si O O O O Hf Hf O O O O O O O O Hf Hf O O Hf O O O Hf O O O O Hf Hf O O O O Hf O Hf O O O Hf O Hf Hf O O O O O Hf Hf Hf O O O Hf Hf O O Hf O Hf O O O Hf O Hf O O O O Hf O Hf O O O O O O B O B Ba O O O O B B O B Ba B", "tags": "0110111100111100010000100000110111010111101111010000110011100111100010102121122122212112121111111122221112222122121112211221221112222211211222111111111111111111111", "positions_angstrom": [[9.99, 1.163, 5.388], [6.869, 1.269, 10.857], [1.525, 7.692, 12.866], [6.334, 0.602, 7.178], [0.054, 8.734, 9.266], [6.965, 5.868, 13.104], [6.733, 7.207, 13.999], [1.416, 9.58, 11.228], [8.33, 4.993, 7.88], [7.31, 4.896, 9.144], [10.433, 1.902, 9.326], [4.04, 8.779, 9.656], [8.157, 9.526, 10.902], [0.019, 3.123, 10.402], [10.016, 8.405, 7.769], [2.273, 7.023, 6.998], [2.165, 5.665, 6.1], [7.769, 5.198, 11.909], [5.89, 4.426, 8.464], [10.462, 2.546, 6.177], [2.137, 4.033, 8.169], [7.879, 7.685, 5.954], [3.91, 3.184, 11.416], [8.198, 4.75, 6.264], [9.816, 9.944, 7.268], [5.176, 10.099, 6.626], [4.969, 8.501, 6.848], [7.59, 0.715, 6.159], [6.915, 2.85, 10.973], [7.167, 5.807, 10.463], [8.616, 7.689, 7.392], [5.43, 3.433, 10.979], [0.175, 4.56, 11.175], [8.349, 9.38, 12.521], [2.608, 6.528, 8.523], [7.778, 3.44, 9.739], [9.007, 10.452, 5.943], [3.698, 1.555, 11.349], [3.125, 4.274, 10.477], [7.77, 0.279, 9.944], [2.185, 3.668, 14.823], [3.49, 7.952, 6.403], [2.487, 8.64, 11.954], [9.35, 5.39, 11.669], [9.119, 1.056, 9.64], [5.203, 7.554, 14.355], [8.546, 9.016, 5.191], [7.688, 7.073, 15.274], [6.987, 0.029, 8.543], [0.841, 7.789, 7.047], [8.214, 6.169, 5.421], [1.482, 3.083, 5.816], [3.408, 7.817, 10.865], [4.464, 0.21, 11.907], [6.249, 7.796, 6.11], [5.566, 3.624, 7.065], [2.276, 5.126, 9.351], [7.204, 8.382, 13.004], [1.145, 0.856, 9.472], [2.477, 4.132, 6.584], [10.492, 2.224, 7.76], [7.615, 3.581, 12.245], [4.866, 9.892, 10.529], [2.699, 9.384, 8.934], [3.707, 3.474, 12.975], [5.664, 2.043, 7.378], [4.088, 3.887, 6.437], [4.992, 8.235, 8.437], [1.275, 9.77, 9.647], [6.736, 4.058, 6.017], [0.888, 5.521, 10.078], [9.41, 3.754, 5.834], [3.747, 0.334, 21.745], [1.505, 0.47, 19.673], [2.334, 5.59, 22.23], [5.359, 3.46, 18.512], [1.675, 5.82, 16.317], [8.955, 2.092, 23.709], [8.957, 9.088, 23.71], [2.499, 9.168, 20.145], [1.219, 0.341, 21.944], [6.47, 3.842, 21.945], [0.897, 9.091, 23.756], [6.397, 5.299, 18.346], [10.251, 0.34, 23.337], [9.874, 4.846, 15.072], [0.232, 7.35, 14.688], [2.335, 9.09, 22.23], [8.027, 0.29, 13.279], [8.956, 5.592, 23.712], [5.324, 8.701, 19.162], [1.158, 5.502, 18.418], [10.277, 4.089, 18.019], [6.707, 1.216, 15.003], [7.723, 5.176, 20.01], [9.554, 0.609, 17.47], [3.606, 4.87, 16.276], [9.207, 3.768, 19.705], [8.998, 7.335, 21.752], [3.705, 9.088, 23.703], [8.999, 0.336, 21.753], [0.896, 2.091, 23.757], [1.455, 7.966, 16.449], [2.724, 4.149, 17.958], [8.845, 6.02, 16.442], [6.471, 0.343, 21.944], [3.745, 3.838, 21.746], [1.217, 3.84, 21.942], [4.998, 7.34, 23.331], [10.331, 7.034, 17.604], [7.587, 9.091, 22.237], [2.333, 2.091, 22.229], [10.148, 9.313, 19.524], [6.144, 2.091, 23.758], [7.745, 4.459, 17.006], [10.276, 5.785, 19.921], [7.901, 2.199, 19.997], [4.998, 0.339, 23.33], [10.251, 3.84, 23.336], [8.791, 0.402, 19.422], [2.442, 7.39, 18.135], [1.22, 7.34, 21.943], [6.472, 7.342, 21.946], [3.803, 3.928, 19.653], [4.998, 3.84, 23.33], [6.145, 5.59, 23.758], [7.601, 8.979, 20.051], [1.117, 5.333, 14.304], [2.449, 5.561, 20.098], [7.585, 2.092, 22.236], [3.703, 2.088, 23.7], [3.705, 5.592, 23.701], [0.898, 5.589, 23.756], [10.25, 7.34, 23.336], [2.67, 2.096, 20.031], [9.215, 7.453, 19.507], [3.747, 7.336, 21.745], [10.397, 1.684, 19.806], [3.393, 6.006, 14.475], [8.996, 3.839, 21.753], [7.586, 5.591, 22.238], [6.145, 9.093, 23.758], [3.753, 7.532, 19.644], [5.086, 5.908, 16.913], [9.828, 8.795, 12.933], [5.612, 0.531, 12.992], [6.857, -0.033, 18.477], [4.899, 5.791, 19.663], [7.834, 6.911, 18.11], [0.296, 8.024, 13.491], [1.015, 4.46, 12.524], [0.257, 0.032, 17.1], [5.112, 1.227, 16.966], [0.339, 9.608, 16.112], [1.474, 0.356, 17.713], [3.129, 8.175, 15.386], [4.386, 3.25, 15.276], [6.512, 9.356, 19.186], [6.75, 0.677, 13.788], [3.459, 9.69, 12.724], [3.921, 7.263, 14.74], [8.953, 2.438, 15.585], [3.43, 3.371, 14.286]]}, "run_times": ["melt and quench of 2 cells with the learned potential PET-MAD, 64 runs (163 atoms): 2,264 to 5,945 s each on 4 vCPUs (AMD EPYC, Intel Xeon).", "r²SCAN relaxation, 128 runs (163 atoms): 100 to 1,123 s each on 16 vCPUs (AMD EPYC, Intel Xeon).", "HSE06 single point, 4 runs (163 atoms): 363 to 443 s each on 16 vCPUs (AMD EPYC)."]}